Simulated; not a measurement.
{"formula": "AgAu12Zn3", "space_group": "P4/mmm", "property": "orbital make-up of the electronic states", "method": {"name": "r²SCAN, with Löwdin's projections of the states", "program": "our DFT code", "known_error": "In our tests on 61 crystals, our DFT code and VASP agreed within 0.05 eV on a centre and 1 point on a share nine times in ten, but another choice of orbitals often changes a share by 10 to 60% of itself, and typically moves a centre by 0.1 eV, or by 0.3 for an early metal's d and 0.7 for a metal's p."}, "notes": ["Our DFT code projects the states on free atoms' orbitals, made orthogonal by Löwdin's method, and our own script averages over energy, so counts and shares are approximate.", "A shell's centre is the mean energy of the middle 80% of its filled states, over all its element's atoms, and its marks are the means around their 10% and 90% points. Its count includes its share of the bonds, so a formally empty shell has one too.", "In our tests against measurement (in arXiv:1505.05245 and arXiv:2007.11150), r²SCAN put the d states of Zn and Cd 1.6 to 3.2 eV too high.", "Energies are from the Fermi level, and states are counted down to −12 eV, or −17 for Zn 3d. A shell may have gaps between its marks, so its centre is a mean and needn't be a level. Weight in a distant band can pull a mark far out, and the centre too.", "Densities of states are of both spins, and are converged to about 5%, except beside narrow peaks and in dips. Those at the Fermi level are averaged over about 0.1 eV, so beside a steep edge they take in its tail.", "These states are calculated without spin–orbit coupling, which would split Au 5d."], "caution": "Some of these results are doubtful; see the notes after them.", "structure": {"cell": {"a": 4.079, "c": 16.202}, "sites": [["Ag", "1a", 0, 0, 0], ["Au", "1c", 0.5, 0.5, 0], ["Au", "1d", 0.5, 0.5, 0.5], ["Au", "2h", 0.5, 0.5, 0.2535], ["Au", "4i", 0, 0.5, 0.1298], ["Au", "4i", 0, 0.5, 0.3765], ["Zn", "1b", 0, 0, 0.5], ["Zn", "2g", 0, 0, 0.2502]], "relaxed_in": "r²SCAN", "starting_structure": "a calculated one from the Alexandria database"}, "values": {"filled_shells": {"Ag 4d": {"electrons_per_atom": 9.9, "centre_eV": -4.59, "lower_mark_eV": -6.3, "upper_mark_eV": -2.9}, "Au 5d": {"electrons_per_atom": 9.8, "centre_eV": -4.68, "lower_mark_eV": -6.7, "upper_mark_eV": -2.8}, "Zn 3d": {"electrons_per_atom": 10.0, "centre_eV": -7.83, "lower_mark_eV": -8.1, "upper_mark_eV": -6.9}}, "states_at_the_fermi_level_per_eV_per_atom": 0.3, "mean_states_per_eV_per_atom_in_ranges_from_the_fermi_level": {"−1.5 to 0 eV": 0.24, "−0.3 to 0 eV": 0.33, "0 to 0.3 eV": 0.27, "0 to 1.5 eV": 0.27}, "shares_at_the_fermi_level_percent": {"Au 5d": 26, "Ag 4d": 1, "the rest": 73}, "states_at_the_fermi_level_per_eV_per_atom_of_its_element": {"Ag 4d": 0.031, "Au 5d": 0.1, "Zn 3d": 0.003}}, "ground_state": {"method": "r²SCAN", "program": "our DFT code", "energy_above_hull_meV_per_atom": 19, "magnetic_order": "none"}, "notes_on_the_results": {"notes": ["Within 1.5 eV of the Fermi level the density of states, per eV and atom and averaged over about 0.1 eV, is highest (0.34) at −0.20 eV. Within 1.5 eV of the Fermi level it is lowest (0.16) at −0.95 eV.", "The rest of the states lies in shells that aren't named, such as most elements' outer s, or in no orbital, as between the atoms. At the Fermi level it is so large that the named shells are a poor description. Most metals' empty p shells aren't projected on, so their neighbours' counts and shares take in part of that weight."]}, "run_times": {"this_property": ["Our DFT code, r²SCAN single point with density of states (16 atoms, 243 k-points, 1,024-point k-mesh for the density of states): 39 s on 16 vCPUs (Intel Xeon)."]}}